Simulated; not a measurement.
{"formula": "Sr6Ag2Zn", "space_group": "Fmmm", "property": "Bader charges", "method": {"name": "r²SCAN, with Bader's analysis of the density", "program": "our DFT code", "known_error": "In our tests on over 100 crystals, our DFT code's and VASP's mean charges of an element differed by 0.01 e in the median, and by about 0.3 e at most, in perchlorates, where our DFT code's match a calculation with all the electrons."}, "notes": ["Sites are numbered by element in the order of the structure's list, and are given only where an element's atoms differ by 0.05 e or more.", "A Bader charge is not an oxidation state: in a salt it's usually smaller, and in an alloy it also counts how the atoms share the space.", "Our own script averages the atoms' charges, and gives any maximum of the density on a bond between two like atoms of a non-metal or metalloid to those atoms.", "Electrons between the atoms, as in an electride, count as an atom's unless the density has a maximum there."], "values": {"mean_charges_e": {"Sr": 0.92, "Ag": -1.83, "Zn": -1.86}, "charges_of_unlike_sites_e": {"Sr1": 0.97, "Sr2": 0.89}, "mean_basin_volumes_Å3": {"Sr": 32.0, "Ag": 48.8, "Zn": 49.4}}, "structure": {"cell": {"a": 5.606, "b": 14.365, "c": 16.851}, "sites": [["Sr", "8h", 0, 0.369, 0], ["Sr", "16m", 0, 0.1306, 0.1666], ["Ag", "8i", 0, 0, 0.3354], ["Zn", "4a", 0, 0, 0]], "relaxed_in": "r²SCAN", "starting_structure": "a calculated one from the Alexandria database"}, "ground_state": {"method": "r²SCAN", "program": "our DFT code", "energy_above_hull_meV_per_atom": 31, "magnetic_order": "none"}, "run_times": {"this_property": ["Our DFT code, r²SCAN single point with Bader charges (9 atoms, 324 k-points): 45 s on 4 vCPUs (AMD EPYC)."]}}